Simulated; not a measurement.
{"step": "AlH(CH3)2* → Al(CH3)2* + H*", "covered_by": "CH3*, 10 in the cell, or 6.8 a nm²", "face": "θ-CuAl₂(001)", "about": "Part of a network of reactions for the thermal atomic layer deposition of CuAl2 on itself. The slab was cut from the crystal at rev-vdW-DF2's lattice (a = 6.044, c = 4.870 Å), and is 7.1 Å thick, with its lowest 55% of atoms held and Al outermost. In rev-vdW-DF2 it had the lowest surface energy of 29 endings of 9 low-index faces that aren't polar, each in its smallest cell, at chemical potentials midway between those of the film's equilibria with its two neighbouring solids. In rev-vdW-DF2's tests of this slab with Cl, CO and an adatom, a finer k-mesh than the energies' moved an energy of adsorption by up to 0.07 eV (5.8%), a wider cell (where the site was the same) by 0.02 eV (1.8%), and more held layers by 0.10 eV (8.0%), where the percentages are of those energies' mean size. The film is taken to be this form of the crystal, though it may grow in another, or be amorphous.", "method": "Plane-wave PAW DFT in our DFT code. rev-vdW-DF2 made the structures and vibrations, from starts that learned potentials proposed, and r²SCAN+rVV10, optB88-vdW and RPBE are single points on those structures. optB88-vdW is close kin to rev-vdW-DF2, so their agreement shows little. RPBE has no dispersion, so it binds large fragments too weakly, to the slab and to each other. A star marks what is adsorbed. Energies are electronic, with no zero-point energy unless they say so. PET-MAD ran with D3 dispersion. The slab is Al64Cu24, with its lowest 48 atoms held, in a cell of 1.46 nm² by 25 Å, with a dipole correction. Its k-mesh is 3×3 for structures and 3×3 for energies, which are extrapolated from a Gaussian smearing of 0.2 eV. Each energy had a search for lower electronic states. rev-vdW-DF2's also tested for a magnet, and the other methods have spin only where it found one. In a bond or a structure the slab's atoms are marked (s) and the layer's (l), and z is from the slab's highest atom under the layer alone. Atoms count as bonded within 1.22 times the sum of their covalent radii plus 0.1 Å, and hollows of different stacking aren't told apart. Wavenumbers are with the slab held still, so by the reduced mass the stretch of a bond to one of its atoms is too low, by up to about half where that atom is much the lighter. The layer is held still too, so the stretch of a heavy atom's bond to one of its light atoms can be several times too low. The layer's copies are spectators, and whatever the equation names is added to them. Every structure has that same count, which stay whole on the slab but are arranged anew, and its energy is taken against the layer alone, as its own search arranged it, which needn't be the lowest way. What is added can squeeze the spectators into the rest of a small cell, which can cost more than on a wide face at this coverage. Only a metal atom that is added, bare or in a complex, may bond to spectators, and not if one of its ligands is their like. Any other bond to one counts as another species, and so as another step. Whether such a layer would form, or last at a process's temperature, isn't tested here. Each reactant and product is at its lowest found, in a cell of its own with the whole layer. But AlH(CH3)2* was sought by landing the free molecule, so a lower form may lie behind a barrier. A path may pass through such a form, and the values still count from the given one.", "the_layer_alone_in_rev-vdW-DF2": {"copies_by_their_bonds": {"C to 1 Al": 10}, "it_rebuilds_the_face": "It moves atoms of the slab by up to about 0.9 Å."}, "search": "The learned potential PET-MAD began 18 scans and 40 guesses with the bonds half made, tried tops in 80 further arrangements of the spectators, and refined the lowest. DFT tried 3 of its lowest paths, and a lower one may exist. Moves between sites, of the spectators too, are taken to be faster than the step.", "known_errors": ["Against 15 barriers of small molecules on Ru, Rh, Ir and NiAl, derived from measurements (three are those of functionals that match molecular beams, one of them RPBE), the mean absolute error was 0.41 eV (46% of the mean size) in rev-vdW-DF2, 0.50 (55%) in r²SCAN+rVV10, 0.35 (39%) in optB88-vdW and 0.16 (18%) in RPBE. On average rev-vdW-DF2 put the 7 from the gas 0.56 eV (77%) too low, the 5 splittings on the surface 0.29 eV (31%) too low and the 3 recombinations 0.28 eV (22%) too high. In rev-vdW-DF2, 29 differences between them of over 0.2 eV (0.87 on average) were 58% off, and 86% had the right sign. So rev-vdW-DF2 missed our pass mark (0.2 eV and 25%, with differences under 50% off and 85% right in sign). RPBE met it. Trends between faces are barely tested. No measured case had a halogen, a precursor or a large ligand, or was on Mo or a silicide.", "In all 26 whole reactions that were checked against tabulated enthalpies (of metal halides, carbonyls and RuO₄), all four methods put the way from the gaseous precursor to the film too far uphill, by a mean 1.6 to 1.9 eV a molecule (47% to 57% of the mean size). Their spread doesn't show this error, and how it's shared among the steps is unknown.", "That check is of clean faces. Among spectators only two values were checked, water's binding among O on Ru and CO's barrier to burning among O on Rh (with 0.44 of a layer, against the measured 0.5), and the mean absolute error was 0.18 eV (20% of the mean size) in rev-vdW-DF2, 0.33 (37%) in r²SCAN+rVV10, 0.18 (21%) in optB88-vdW and 0.27 (30%) in RPBE. These are too few for a pass.", "A lower arrangement may exist. A fragment that is no step's reactant has seldom had such a start.", "Of 161 random states and tops on covered faces, a search twice as long from another seed found one lower by over 0.1 eV for 29 (18%), by 1.12 eV at most, and only a higher one for 25. It found one for 1 of the 2 that had none.", "In 14 random cases with no spin in the narrower cells, VASP's r²SCAN+rVV10 gave the saddles' heights over their two ends within 0.008 eV of this program's on average (1.0% of their mean size), and 0.04 eV at worst."], "outcome": "The top is a saddle that was converged on DFT's forces, with a negative curvature along its mode. DFT relaxations from its two sides gave the structures before and after it. Those could stop at 0.05 eV/Å, so either may be a shelf and no true minimum.", "top_above_the_reactants_eV": {"covered": {"rev-vdW-DF2": 0.6, "r²SCAN+rVV10": 0.68, "optB88-vdW": 0.64, "RPBE": 0.7, "range": "0.10 eV, 15% of their mean size (0.08 eV without RPBE)"}, "clean": {"rev-vdW-DF2": 0.45, "r²SCAN+rVV10": 0.61, "optB88-vdW": 0.43, "RPBE": 0.4}}, "top_above_the_free_molecule_eV": {"covered": {"rev-vdW-DF2": -0.24, "r²SCAN+rVV10": -0.51, "optB88-vdW": -0.19, "RPBE": 1.28, "range": "1.79 eV, 323% of their mean size (0.32 eV without RPBE)", "signs": "differ, but only by RPBE's"}, "clean": {"rev-vdW-DF2": -1.08, "r²SCAN+rVV10": -1.1, "optB88-vdW": -1.13, "RPBE": -0.57}}, "top_above_the_products_eV": {"covered": {"rev-vdW-DF2": 0.3, "r²SCAN+rVV10": 0.52, "optB88-vdW": 0.33, "RPBE": 0.45, "range": "0.22 eV, 55% of their mean size (0.22 eV without RPBE)"}, "clean": {"rev-vdW-DF2": 0.02, "r²SCAN+rVV10": 0.18, "optB88-vdW": -0.04, "RPBE": -0.1}}, "reaction_energy_eV": {"covered": {"rev-vdW-DF2": 0.3, "r²SCAN+rVV10": 0.16, "optB88-vdW": 0.31, "RPBE": 0.25, "range": "0.15 eV, 59% of their mean size (0.15 eV without RPBE)", "signs": "agree"}, "clean": {"rev-vdW-DF2": 0.43, "r²SCAN+rVV10": 0.43, "optB88-vdW": 0.48, "RPBE": 0.51}}, "rise_of_the_top_from_the_clean_face_eV": {"rev-vdW-DF2": 0.84, "r²SCAN+rVV10": 0.58, "optB88-vdW": 0.95, "RPBE": 1.84, "range": "1.26 eV, 120% of their mean size (0.37 eV without RPBE)", "signs": "agree"}, "entrance": "PET-MAD pressed the molecule through the layer onto the slab and lifted it off in several ways, and DFT relaxed only the highest point of the lowest one or two, with the height of its centre held and springs that keep its bonds from stretching far, which can raise it. A point whose layer then moved by over 0.8 Å is passed over, so the easiest way in may be lower. It lay 5.1 Å from the slab, and at -0.13 eV against the free molecule in rev-vdW-DF2. So no clear barrier over the gas was seen, but the potential may hide one further in. The layer moved by up to 0.4 Å in that relaxation, so a point further in may lie higher.", "rates": {"about": "By transition-state theory, at kT/h over the highest in free energy of the top and the two sides, with no tunnelling, diffusion or count of equivalent paths. Where two fragments meet, a constant is per site, and is to be multiplied by both coverages. The adsorbate's atoms vibrate harmonically on a rigid slab, with imaginary modes and those under 50 cm⁻¹ raised to that, which understates the entropy of what is loosely bound. They leave out the layer's own vibrations and the entropy of its arrangements.", "°C": [200, 300, 400], "forward": {"rev-vdW-DF2_zero_point_change_to_the_top_eV": -0.04, "rev-vdW-DF2_prefactor_over_the_top_at_300_°C_per_s": "5.3e+12", "log10_rate_constant_per_s": {"rev-vdW-DF2": [6.7, 7.8, 8.5], "r²SCAN+rVV10": [5.8, 7.1, 7.9], "optB88-vdW": [6.2, 7.4, 8.2], "RPBE": [5.6, 6.9, 7.8], "range": [1.1, 0.9, 0.7], "range_without_RPBE": [0.9, 0.7, 0.6]}}, "backward": {"rev-vdW-DF2_zero_point_change_to_the_top_eV": -0.01, "rev-vdW-DF2_prefactor_over_the_top_at_300_°C_per_s": "2.1e+12", "log10_rate_constant_per_s": {"rev-vdW-DF2": [9.2, 9.8, 10.2], "r²SCAN+rVV10": [6.9, 7.8, 8.5], "optB88-vdW": [8.9, 9.5, 9.9], "RPBE": [7.6, 8.5, 9.1], "range": [2.3, 2.0, 1.7], "range_without_RPBE": [2.3, 2.0, 1.7]}}, "from_the_gas": {"about": "Of an ideal gas that is trapped at every collision, and then either leaves or takes this step, on 15 sites a nm². It assumes a free way to where the path begins, which may be a ready hole in the layer, so the real chance may be orders of magnitude lower.", "collisions_per_site_and_s_at_10_Pa": [11000.0, 9600.0, 8900.0], "log10_chance_per_collision_if_the_way_in_is_free": {"rev-vdW-DF2": [-3.9, -4.1, -4.3], "r²SCAN+rVV10": [-1.0, -1.7, -2.2], "optB88-vdW": [-4.4, -4.6, -4.7], "RPBE": [-20.0, -17.5, -15.6], "range": [19.0, 15.8, 13.4], "range_without_RPBE": [3.4, 2.9, 2.5]}}}, "in_rev-vdW-DF2": {"apart": {"AlH(CH3)2*": "Al to 3 Al; C to 1 Al; H to 1 Al", "Al(CH3)2*": "Al to 3 Al", "H*": "H to 2 Al"}, "along_the_path": {"before": {"eV_against_the_top_on_the_structures_mesh": -0.32, "parting_Al1–H10_Å": 1.78, "bonded": "Al to 4 Al and 1 Cu; H to 1 Al"}, "top": {"eV_against_the_top_on_the_structures_mesh": 0.0, "parting_Al1–H10_Å": 2.45, "bonded": "Al to 4 Al and 1 Cu; H to 1 Al"}, "after": {"eV_against_the_top_on_the_structures_mesh": -0.15, "parting_Al1–H10_Å": 3.25, "bonded": "Al to 4 Al and 1 Cu; H to 2 Al"}}, "at_the_top": {"bonds_to_the_slab_Å": {"Al1–Cu(s)": [2.53], "Al1–Al(s)": [2.91, 2.92, 2.94, 3.02], "H10–Al(s)": [1.62]}, "own_bonds_Å": {"Al1–C2": 1.98, "Al1–C6": 1.99}, "bader_charge_e": -0.27, "bader_charges_e": {"Al1": 1.92, "C2": -0.72, "C6": -0.72}, "work_function_eV": {"the_layer_alone": 4.59, "with_it": 4.56}, "wavenumbers_cm-1": "444i 90 111 137 143 168 193 217 269 280 529 559 570 596 622 661 711 1160 1171 1385 1389 1393 1399 1747 2914 2919 2997 2998 3039 3045", "to_the_nearest_spectators_Å": ["H3–H(l) 1.95", "H8–H(l) 2.00", "H10–H(l) 2.10"], "structure_Å": "Al1 0.00 0.00 1.04; C2 -0.84 1.28 2.29; H3 -1.63 1.95 1.91; H4 -0.05 1.91 2.74; H5 -1.28 0.67 3.09; C6 0.88 -1.35 2.20; H7 1.29 -0.75 3.03; H8 1.70 -1.96 1.81; H9 0.12 -2.03 2.62; H10 2.38 0.37 0.61; Cu(s) -0.09 0.02 -1.49; Al(s) -2.25 -0.85 -0.65; Al(s) -0.73 2.36 -0.69; Al(s) 0.62 -2.29 -0.66; Al(s) 1.98 1.14 -0.76; H(l) -1.67 3.84 2.39; H(l) 1.56 -3.85 2.45; H(l) 3.43 -0.34 2.29"}}, "notes": ["Where a top lies below the reactants or the products, the barrier is only the rise to the higher of those.", "In RPBE the reactant lies above the free molecule at this structure, so barriers and rates from that state mean little there."], "notes_on_the_results": {"doubts": ["AlH(CH3)2*, with the layer, moves an atom of the slab by about 0.89 Å, so it doesn't simply lie on the face as that was cut.", "Al(CH3)2*, with the layer, moves an atom of the slab by about 0.97 Å, so it doesn't simply lie on the face as that was cut.", "H*, with the layer, moves an atom of the slab by about 0.9 Å, so it doesn't simply lie on the face as that was cut.", "The top, with the layer, moves an atom of the slab by about 0.76 Å, so it doesn't simply lie on the face as that was cut."]}, "run_times": ["a search for a fragment's layers with the learned potential PET-MAD (168 atoms): 4,429 s on 16 vCPUs (AMD EPYC).", "anneals by molecular dynamics, and relaxations with a learned potential, and not DFT (128 atoms): 102 s on one shared H100.", "relaxations with a learned potential, and not DFT (128 atoms): 1 s on one shared H100.", "rev-vdW-DF2 relaxation of a slab in our DFT code, 5 runs (128 atoms): 74 to 299 s each on 16 vCPUs (AMD EPYC).", "rev-vdW-DF2 single point on a slab in our DFT code, with a search for lower electronic states, 4 runs (128 to 138 atoms): 90 to 520 s each on 16 vCPUs (AMD EPYC, Intel Xeon).", "a search for a fragment's poses with the learned potential PET-MAD (98 atoms): 1,267 s on 16 vCPUs (AMD EPYC).", "a search for a step's saddles with the learned potential PET-MAD, 2 runs (98 to 138 atoms): 996 to 2,775 s each on 16 vCPUs (AMD EPYC).", "a search for a fragment's poses among spectators with the learned potential PET-MAD (138 atoms): 1,148 s on 16 vCPUs (AMD EPYC).", "rev-vdW-DF2 search for a saddle and its ends in our DFT code, with the learned potential PET-MAD choosing the steps (138 atoms): 2,539 s on 16 vCPUs (Intel Xeon).", "r²SCAN+rVV10 single point on a slab in our DFT code, with a search for lower electronic states, 2 runs (128 to 138 atoms): 204 to 405 s each on 16 vCPUs (Intel Xeon).", "optB88-vdW single point on a slab in our DFT code, with a search for lower electronic states, 2 runs (128 to 138 atoms): 42 to 100 s each on 16 vCPUs (Intel Xeon).", "RPBE single point on a slab in our DFT code, with a search for lower electronic states, 2 runs (128 to 138 atoms): 66 to 181 s each on 16 vCPUs (Intel Xeon).", "rev-vdW-DF2 force constants of an adsorbate by finite differences in our DFT code, 2 runs (138 atoms): 2,234 to 2,732 s each on 16 vCPUs (AMD EPYC, Intel Xeon)."]}